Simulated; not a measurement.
{"formula": "K3GaO3", "space_group": "C2/m", "property": "refractive index and optical absorption", "method": {"name": "r²SCAN by independent particles, moved to HSE06's gap, without excitons, local fields, phonons or spin–orbit coupling", "program": "dft", "known_error": "In our tests on 54 crystals with direct gaps over 1.2 eV, it missed the refractive index measured below the gap by 3% on average, while Abbe numbers were about a quarter too high, and absorption near the edge was often only half the measured."}, "notes": ["The remaining notes are on the crystal's structure and ground state.", "The gap in r²SCAN is typically 20 to 30% too narrow, by our tests."], "values": {"refractive_index_at_long_wavelengths": 1.66, "electronic_permittivity": 2.74, "refractive_index_at_589_nm": 1.68, "refractive_index_at_589_nm_by_polarisation": {"at 39° from a": 1.66, "along b": 1.69, "at 51° from c": 1.7}, "birefringence_at_long_wavelengths": 0.04, "birefringence_at_589_nm": 0.043, "abbe_number": 35, "onset_of_direct_absorption_at_1_per_μm_eV": 4.54, "onset_above_band_gap_eV": 0.21, "onset_of_direct_absorption_at_10_per_μm_eV": 5.14, "direct_absorption_at_589_nm_per_μm": 0, "efficiency_of_an_ideal_solar_cell_0.5_μm_thick_by_direct_absorption_percent": 0.0}, "structure": {"cell": {"a": 7.108, "b": 11.042, "c": 6.453, "beta": 101.98}, "sites": [["K", "4g", 0, 0.1918, 0], ["K", "4h", 0, 0.2593, 0.5], ["K", "4i", 0.3735, 0, 0.1481], ["Ga", "4i", 0.1706, 0, 0.6471], ["O", "4i", 0.0978, 0, 0.3427], ["O", "8j", 0.2074, 0.3632, 0.2342]], "relaxed_in": "r²SCAN", "starting_structure": "a calculated one from the Materials Project"}, "ground_state": {"method": "r²SCAN", "program": "dft", "energy_above_hull_meV_per_atom": 0, "magnetic_order": "none"}, "notes_on_the_results": {"notes": ["Every transition is moved up by 1.00 eV, which makes the least direct gap 4.33 eV, as in HSE06. That is also its band gap.", "The transition across r²SCAN's least direct gap, at Γ, is forbidden or nearly so: its Kane energy 2|p|²/m is under 0.01 eV. The first transition at that point whose mean Kane energy is 1 eV or more lies 0.20 eV higher.", "Some polarisation reaches 1 per μm at 4.52 eV, and at 4.76 eV all of them do, a spread of 0.23 eV. The first polarisation lies along b and the last at 30° from c, 90° apart.", "Up to 11 eV, the mean ε₂, smoothed, has peaks of 1.3 at 6.0 eV, 2.3 at 8.2 eV and 2.4 at 9.5 eV.", "The onsets share the error of HSE06's gap. In our tests on crystals other than halides to which it gave 4 to 6 eV, HSE06 missed 14 measured band gaps by 0.4 eV on average, nearly always too narrow, and 28 edges of absorption by as much, either way."]}, "run_times": {"this_property": ["HSE06 single point with band energies (14 atoms, 3×3×3 k-mesh, bands at 5 k-points): 17 s on 16 vCPUs (AMD EPYC).", "r²SCAN single point with independent-particle optics, 2 runs (14 atoms, 80 k-points): 15 s (1 k-point for the optics, 25 empty bands) and 3.8 min (50 empty bands) on 4 vCPUs (AMD EPYC).", "Together these used 21 vCPU-minutes."]}}